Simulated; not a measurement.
{"step": "the O vacancy + H₂ → 2 H on its cations", "site": "a vacancy of O", "place": "0.2 Å into the amorphous Al₂O₃ from interface 1, amorphous InGaZn₄O₇ under amorphous Al₂O₃", "stack": "amorphous Al₂O₃ on amorphous InGaZn₄O₇", "series": ["the reactions of one O vacancy (at O215, a vacancy of O) in a stack of amorphous Al₂O₃ on amorphous InGaZn₄O₇, by the reagent", "the step the O vacancy + H₂ → 2 H on its cations, at the O vacancy of amorphous InGaZn₄O₇ in a stack of amorphous Al₂O₃ on amorphous InGaZn₄O₇, by its depth at interface 1, amorphous InGaZn₄O₇ under amorphous Al₂O₃"], "model": "The clean cell has 273 atoms and is 11.0 × 11.0 Å in the plane. It repeats 14 Å of amorphous InGaZn₄O₇ and 11 Å of amorphous Al₂O₃, with no vacuum. The periodic stack has 14 Å of amorphous InGaZn₄O₇ and 11 Å of amorphous Al₂O₃, with two abrupt interfaces and no hydrogen. Both glasses were melted and quenched together, with walls to keep their cations from mixing, on the learned potential NEP89, and then annealed on the learned potential PET-MAD, while a restraint kept the layers from polarising along the normal. This one was chosen from 10 that r²SCAN relaxed, by their energies, gaps, built-in fields and odd coordinations. r²SCAN aged it by keeping whichever of 490 local disturbances lowered it, and relaxed its atoms and its period at a fixed area. The disorder of so small a cell leaves a built-in field of about 0.6 V/nm in the amorphous Al₂O₃, in r²SCAN. It is one model of many possible local structures.", "method": "Plane-wave PAW DFT in our DFT code, with waves that fade out about a cutoff of 510 eV and end at 561, the one k-point (¼, ¼, ¼) and 0.01 eV of Gaussian smearing. A model of springs sketched routes for this step, with its possible partners and the sides from which they meet. A learned potential followed those, and proposed 3 routes. The meta-GGA r²SCAN took a single point at each one's top, and relaxed the ends of each, with all atoms free in a fixed lattice. It ran a climbing-image nudged elastic band of five inner images on 2 of them, and the one with about the lowest top is given, with a preference for the named bonds and for low ends. The screened hybrid HSE06 then relaxed that route's ends and band again. The values in the double range-separated hybrid HISS are single points on HSE06's structures. The values in r²SCAN+rVV10 and the GGA RPBE are single points on r²SCAN's structures. The periodic images of each stage's fitted dipole are removed by this study's own model of layered dielectrics. Every functional's start, top and end were solved with a search for lower electronic states. This is one step at one site of one model, and another mechanism can be lower. The energies have no vibrations, tunnelling or temperature.", "known_errors": "Against 10 measured activation energies of H₂'s reaction with dangling bonds and of the H's loss, with zero-point terms, HSE06 was 0.35 eV off on average (16% of their size). That missed our marks, but beat predicting no change between like cases. The others' mean misses were: HISS 0.36 eV (17%), r²SCAN 0.39 eV (18%). At the Si and Ge of a channel, its barriers counted from H₂ in the gas were on average 0.33 eV too low (21%), and its energies to free an H atom 0.48 eV too high (18%). Some of the measured barriers count from H₂ dissolved in the oxide, which could move that first error by 0.1 eV (6%) either way. Those are all in Si, SiGe, SiC or SiO₂, and no other material's, passivant's or step's energy was checked. In 162 cases drawn at random, a wider search from another seed found a top over 0.1 eV lower in r²SCAN for 11, by up to 1.05 eV (65% of its barrier). In 124 cases, VASP's r²SCAN barrier on the same structures differed by 0.01 eV on average (0.9%). A site alone was relaxed once from the clean stack's structure, with no search for lower forms. ", "conventions": "The reaction energy is the end's less the start's. Each is this route's own local minimum, with the reactants or the products side by side, and their lowest form can lie well under it. Atoms keep their numbers in the clean stack, but for added ones and the site's own H, which follow those, and z runs across the layers. Each near atom is given in one periodic image, so a bond may cross the cell's edge. An IAO charge is an atom's charge in our DFT code's intrinsic atomic orbitals.", "bonds_in_HSE06": {"broken": ["Ga4–Zn34", "Ga4–Zn52", "Zn34–Zn52", "Al144–O222", "Al168–O232", "H274–H275"], "formed": ["Ga4–H274", "Zn34–H275", "Zn52–H275"]}, "barrier_eV": {"HSE06": 0.62, "HISS": 0.5, "r²SCAN": 0.59, "r²SCAN+rVV10": 0.62, "RPBE": 0.87}, "reverse_barrier_eV": {"HSE06": 1.47, "HISS": 1.63, "r²SCAN": 1.42, "r²SCAN+rVV10": 1.41, "RPBE": 1.12}, "reaction_energy_eV": {"HSE06": -0.84, "HISS": -1.14, "r²SCAN": -0.83, "r²SCAN+rVV10": -0.79, "RPBE": -0.25}, "eV over the neutral site alone and H₂ in the gas": {"start": {"HSE06": 0.9, "HISS": 0.85, "r²SCAN": 0.83, "r²SCAN+rVV10": 0.71, "RPBE": 1.3}, "top": {"HSE06": 1.52, "HISS": 1.34, "r²SCAN": 1.42, "r²SCAN+rVV10": 1.33, "RPBE": 2.17}, "end": {"HSE06": 0.06, "HISS": -0.29, "r²SCAN": 0.0, "r²SCAN+rVV10": -0.09, "RPBE": 1.05}}, "agreement_of_the_functionals": {"spread_of_the_barrier": "0.37 eV, or 60% of HSE06's barrier", "all_give_the_reaction_energy_one_sign": true}, "paths": {"HSE06": {"distance_along_it_angstrom": [0.0, 1.01, 2.59, 4.27, 5.57, 6.73, 7.8], "uncorrected_energy_eV": [0.0, 0.15, 0.26, 0.6, -0.47, -0.76, -0.86], "lengths_angstrom": {"Ga4–Zn34": [2.61, 3.06, 3.28, 3.46, 3.27, 3.15, 3.11], "Ga4–Zn52": [2.85, 3.47, 3.74, 3.78, 3.78, 3.45, 3.32], "Ga4–H274": [2.36, 2.6, 2.65, 1.75, 1.55, 1.59, 1.57], "Zn34–Zn52": [2.68, 2.48, 2.43, 2.46, 3.03, 3.07, 3.12], "Zn34–H274": [4.07, 3.86, 3.36, 2.68, 2.58, 2.83, 2.87], "Zn34–H275": [3.7, 3.42, 2.79, 1.96, 1.56, 1.61, 1.63], "Zn52–H275": [2.78, 2.5, 2.31, 1.95, 1.61, 1.65, 1.67], "Al144–O222": [2.11, 2.18, 2.52, 2.3, 2.26, 2.66, 2.77], "Al168–O232": [2.1, 2.3, 2.21, 2.29, 2.42, 2.8, 2.84], "Al168–H274": [3.42, 3.2, 2.57, 2.72, 2.62, 2.37, 2.26], "H274–H275": [0.74, 0.74, 0.76, 0.88, 1.88, 2.21, 2.19]}}, "r²SCAN": {"distance_along_it_angstrom": [0.0, 0.75, 1.81, 2.55, 3.65, 4.9, 6.22], "uncorrected_energy_eV": [0.0, 0.12, 0.19, 0.32, 0.59, -0.43, -0.84], "lengths_angstrom": {"Ga4–Zn34": [2.59, 2.8, 3.26, 3.38, 3.43, 3.26, 3.1], "Ga4–Zn52": [2.84, 3.2, 3.67, 3.76, 3.74, 3.66, 3.32], "Ga4–H274": [2.36, 2.52, 2.59, 2.3, 1.72, 1.53, 1.57], "Zn34–Zn52": [2.61, 2.51, 2.44, 2.44, 2.47, 3.02, 3.12], "Zn34–H274": [4.03, 3.82, 3.61, 3.28, 2.75, 2.67, 2.89], "Zn34–H275": [3.67, 3.43, 3.07, 2.64, 2.0, 1.57, 1.61], "Zn52–H275": [2.76, 2.5, 2.28, 2.16, 1.88, 1.62, 1.66], "Al144–O222": [2.12, 2.19, 2.55, 2.58, 2.46, 2.37, 2.79], "Al168–O232": [2.11, 2.21, 2.59, 2.58, 2.5, 2.57, 2.84], "Al168–H274": [3.4, 3.13, 2.74, 2.62, 2.73, 2.59, 2.25], "H274–H275": [0.74, 0.74, 0.75, 0.76, 0.89, 1.83, 2.2]}}}, "hydrogen's_vibrations_in_r²SCAN": {"moving_atoms_with_all_others_held": ["H274", "H275"], "harmonic_modes_per_cm": {"start": [239, 524, 588, 669, 729, 4370], "top": ["161i", 597, 897, 1041, 1373, 2301], "end": [588, 733, 823, 907, 1850, 1908], "H₂ in the gas": [4437]}, "zero_point_energy_to_add_eV": {"barrier": {"H": -0.056, "D": -0.04}, "top_over_H₂_in_the_gas": {"H": 0.11, "D": 0.08}, "reverse_barrier": {"H": -0.037, "D": -0.026}, "reaction_energy": {"H": -0.019, "D": -0.014}}}, "rates": {"about": "Estimates as (kT/h) exp(−barrier/kT), with any zero-point term above, and with no entropy or tunnelling. They are for atoms that already lie as at that end, so the supply of a reactant isn't in them. A barrier under 0.15 eV has none, nor has a path with no top between its ends, or an end that is held or that lies over a dip. The isotope ratio is from the harmonic partition functions of the modes above. An error of 0.1 eV is a factor of 18 at 125 °C, and of 6 at 400 °C.", "forward at 125 °C": {"log10_per_second": {"HSE06": 5.8, "HISS": 7.3, "r²SCAN": 6.2, "r²SCAN+rVV10": 5.8, "RPBE": 2.6}, "spread_in_decades": 4.7, "rate_over_that_with_D_for_every_moving_H": 2.5}, "forward at 400 °C": {"log10_per_second": {"HSE06": 8.9, "HISS": 9.8, "r²SCAN": 9.1, "r²SCAN+rVV10": 8.9, "RPBE": 7.1}, "spread_in_decades": 2.7, "rate_over_that_with_D_for_every_moving_H": 2.1}, "reverse at 125 °C": {"log10_per_second": {"HSE06": -5.2, "HISS": -7.2, "r²SCAN": -4.6, "r²SCAN+rVV10": -4.5, "RPBE": -0.8}, "spread_in_decades": 6.4, "rate_over_that_with_D_for_every_moving_H": 1.5}, "reverse at 400 °C": {"log10_per_second": {"HSE06": 2.4, "HISS": 1.2, "r²SCAN": 2.8, "r²SCAN+rVV10": 2.9, "RPBE": 5.0}, "spread_in_decades": 3.8, "rate_over_that_with_D_for_every_moving_H": 1.4}}, "electrons_in_HSE06": {"gap of amorphous InGaZn₄O₇, eV": 2.47, "start": {"iao_charges": {"H274": 0.02, "H275": 0.02, "Al168": 1.28, "Ga4": 0.52, "Zn52": 1.35, "Zn34": 1.33}, "localised orbitals over the valence edge of amorphous InGaZn₄O₇": [{"eV": 0.69, "spin": "both", "filling": 1.0, "largest_shares": {"Zn34": 0.17, "Ga4": 0.16, "Zn52": 0.13, "O248": 0.11}}, {"eV": 4.51, "spin": "both", "filling": 0.0, "largest_shares": {"Ga4": 0.13, "Zn52": 0.08, "Zn34": 0.08, "O115": 0.04}}]}, "top": {"iao_charges": {"H274": -0.11, "H275": -0.08, "Al168": 1.3, "Ga4": 1.04, "Zn52": 1.17, "Zn34": 1.14}, "localised orbitals over the valence edge of amorphous InGaZn₄O₇": [{"eV": 1.82, "spin": "both", "filling": 1.0, "largest_shares": {"Zn34": 0.19, "Zn52": 0.17, "H275": 0.12, "H274": 0.12}}]}, "end": {"iao_charges": {"H274": -0.22, "H275": -0.55, "Al168": 1.3, "Ga4": 0.93, "Zn52": 1.47, "Zn34": 1.49}, "localised orbitals over the valence edge of amorphous InGaZn₄O₇": [{"eV": 0.24, "spin": "both", "filling": 1.0, "largest_shares": {"H275": 0.21, "O123": 0.11, "Zn34": 0.09, "H274": 0.08}}]}}, "ends_in_HSE06": {"start": [{"atom": "H274", "bonds_angstrom": {"H275": 0.743}}, {"atom": "H275", "bonds_angstrom": {"H274": 0.743}}, {"atom": "Al168", "bonds_angstrom": {"O228": 1.79, "O70": 1.82, "O252": 1.856, "O222": 1.94, "O232": 2.097}}, {"atom": "Ga4", "bonds_angstrom": {"O77": 1.873, "O115": 1.976, "O248": 1.981, "Zn34": 2.611, "Zn52": 2.855}}, {"atom": "Zn52", "bonds_angstrom": {"O123": 1.97, "O259": 2.03, "O118": 2.031, "Zn34": 2.677, "Ga4": 2.855}}, {"atom": "Zn34", "bonds_angstrom": {"O203": 1.983, "O255": 2.057, "O222": 2.085, "Ga4": 2.611, "Zn52": 2.677}}], "end": [{"atom": "H274", "bonds_angstrom": {"Ga4": 1.571}}, {"atom": "H275", "bonds_angstrom": {"Zn34": 1.628, "Zn52": 1.666}, "bond_angles_degrees": [142.6]}, {"atom": "Al168", "bonds_angstrom": {"O70": 1.806, "O228": 1.814, "O222": 1.828, "O252": 1.858}, "bond_angles_degrees": [84.4, 89.0, 90.7, 99.1, 159.5, 170.2]}, {"atom": "Ga4", "bonds_angstrom": {"H274": 1.571, "O77": 1.865, "O115": 1.895, "O248": 1.981}, "bond_angles_degrees": [97.9, 100.8, 102.4, 111.7, 115.1, 126.8]}, {"atom": "Zn52", "bonds_angstrom": {"H275": 1.666, "O123": 1.965, "O259": 1.982, "O118": 1.992}, "bond_angles_degrees": [88.2, 95.3, 106.3, 117.3, 119.5, 124.4]}, {"atom": "Zn34", "bonds_angstrom": {"H275": 1.628, "O203": 1.957, "O255": 2.046, "O222": 2.056}, "bond_angles_degrees": [89.1, 89.2, 91.9, 94.1, 108.0, 176.1]}]}, "near_atoms_in_HSE06_angstrom": {"start": {"H275": [1.73, 0.75, 0.86], "H274": [2.22, 0.2, 0.86], "Zn52": [0.03, 1.31, -1.27], "Zn34": [-1.73, -0.26, 0.0], "Ga4": [0.68, -1.25, -0.18], "O222": [-1.58, -0.3, 2.08], "O248": [-0.57, -2.34, -1.27], "Al168": [-0.57, 1.31, 2.49], "O77": [2.17, -1.09, -1.31], "O118": [1.59, 2.42, -0.59], "Zn38": [3.38, 1.58, -0.45], "O259": [0.3, 0.13, -2.9], "O115": [1.4, -1.78, 1.58], "O252": [1.02, 0.53, 3.03], "Ga5": [-0.9, -1.31, -2.84], "O228": [-2.01, 2.08, 1.75], "O203": [-2.85, -1.89, 0.15], "O70": [0.52, 2.7, 2.05], "O123": [-1.34, 2.36, -2.21], "Al166": [1.26, 3.57, 0.73], "O255": [-3.52, 0.75, 0.02], "Al185": [-2.14, -3.14, -0.78], "O143": [-2.6, -0.58, -2.83], "O114": [0.91, -4.08, 0.42], "Al144": [-3.38, 0.8, 1.9], "O104": [4.32, 0.05, 0.16], "Zn53": [-2.82, 1.34, -2.96], "Al164": [2.33, 1.66, 3.41], "Al188": [1.78, -3.48, 1.79], "Zn61": [-1.55, 4.08, -1.21], "O230": [3.51, -0.76, 3.01], "Zn24": [-4.59, -1.04, -0.1], "O261": [3.83, 1.73, 2.4], "Al186": [4.5, 0.1, 1.88], "O232": [-1.14, 2.58, 4.06], "Al149": [-2.89, 2.87, 3.11], "Al194": [0.17, 3.77, 3.59]}, "top, those over 0.1 Å from the start": {"H275": [0.0, 0.0, 0.0], "H274": [0.62, -0.37, 0.51], "Zn52": [-0.32, 1.38, -1.33], "Zn34": [-1.95, -0.06, -0.19], "Ga4": [0.93, -1.97, -0.11], "O222": [-1.48, -0.33, 1.95], "O248": [-0.62, -2.26, -1.18], "Al168": [-0.56, 1.26, 2.35], "O77": [2.17, -1.17, -1.25], "O118": [1.42, 2.32, -0.56], "Zn38": [2.72, 0.96, -0.42], "O115": [1.66, -1.9, 1.72], "O252": [1.12, 0.55, 2.85], "Ga5": [-0.92, -1.23, -2.78], "O203": [-2.94, -1.78, 0.08], "O70": [0.41, 2.75, 2.02], "O123": [-1.46, 2.53, -2.42], "O255": [-3.76, 0.86, 0.06], "Al185": [-2.22, -3.08, -0.76], "O114": [0.95, -3.91, 0.4], "O104": [4.15, -0.01, 0.22], "Zn53": [-2.84, 1.4, -3.11], "Al188": [1.85, -3.6, 1.95], "Zn61": [-1.53, 4.19, -1.28], "O230": [3.58, -0.7, 3.1], "Zn24": [-4.68, -1.0, -0.06]}, "end, those over 0.1 Å from the start": {"H275": [-1.17, 1.01, -0.43], "H274": [0.74, 0.23, 0.32], "Zn52": [0.01, 1.59, -1.44], "Zn34": [-2.05, -0.33, -0.1], "Ga4": [0.91, -1.29, -0.04], "O222": [-1.27, -0.54, 1.79], "O248": [-0.67, -2.0, -1.01], "Al168": [-0.44, 1.06, 2.05], "O77": [2.17, -1.23, -1.42], "Zn38": [3.25, 1.53, -0.42], "O259": [0.31, 0.2, -2.82], "O115": [1.58, -1.88, 1.63], "O252": [1.11, 0.46, 2.88], "Ga5": [-0.91, -1.21, -2.76], "O228": [-2.04, 1.89, 1.84], "O203": [-3.08, -1.96, 0.17], "O70": [0.41, 2.66, 2.0], "O123": [-1.39, 2.54, -2.44], "O255": [-3.77, 0.76, 0.04], "O143": [-2.62, -0.5, -2.76], "Al144": [-3.63, 0.91, 1.9], "O104": [4.1, -0.03, 0.19], "Al188": [1.83, -3.58, 1.82], "Zn61": [-1.58, 4.15, -1.28], "O230": [3.54, -0.8, 3.1], "Zn24": [-4.75, -1.04, -0.07], "Al186": [4.39, 0.05, 1.88], "O232": [-1.23, 2.74, 4.21], "Al149": [-2.76, 2.78, 3.24]}}, "other_routes_in_r²SCAN": ["Its top lies 0.07 eV over the given one's."], "run_times": ["r²SCAN relaxation in our DFT code (273 atoms): 41 s on 16 vCPUs (AMD EPYC).", "r²SCAN single point with a search for lower states in our DFT code, 5 runs (272 to 274 atoms): 156 to 218 s each on 16 vCPUs (AMD EPYC).", "sketches of the reaction's routes from a model of springs: 5 s on 2 vCPUs (AMD EPYC).", "searches for saddles and their ends with a learned potential, and not DFT (274 atoms): 108 s on one shared H100.", "r²SCAN single point in our DFT code, 3 runs (274 atoms): 39 to 50 s each on 16 vCPUs (AMD EPYC).", "r²SCAN relaxation of a reaction's end in our DFT code, 7 runs (272 to 274 atoms): 90 to 273 s each on 16 vCPUs (AMD EPYC).", "r²SCAN elastic band in our DFT code, 2 runs (274 atoms): 1,182 to 1,280 s each on 16 vCPUs (AMD EPYC).", "HSE06 relaxation in our DFT code (273 atoms): 400 s on 16 vCPUs (AMD EPYC).", "HSE06 single point with a search for lower states in our DFT code (273 atoms): 607 s on 32 vCPUs (AMD EPYC).", "HSE06 relaxation of a reaction's end in our DFT code, 3 runs (272 to 274 atoms): 17 to 24 s each on one H100.", "HSE06 elastic band in our DFT code (274 atoms): 223 s on one H100.", "HSE06 single point with a search for lower states in our DFT code, 2 runs (274 atoms): 44 to 47 s each on one H100.", "HSE06 single point with a search for lower states in our DFT code, 2 runs (272 to 274 atoms): 36 to 48 s each on one H200.", "HISS single point with a search for lower states in our DFT code, 3 runs (272 to 274 atoms): 53 to 70 s each on one H200.", "HISS single point with a search for lower states in our DFT code (273 atoms): 625 s on 32 vCPUs (AMD EPYC).", "HISS single point with a search for lower states in our DFT code (274 atoms): 89 s on one H100.", "RPBE single point with a search for lower states in our DFT code, 5 runs (272 to 274 atoms): 123 to 146 s each on 16 vCPUs (AMD EPYC, Intel Xeon).", "r²SCAN+rVV10 single point with a search for lower states in our DFT code, 5 runs (272 to 274 atoms): 159 to 199 s each on 16 vCPUs (AMD EPYC).", "r²SCAN displacements of hydrogen in our DFT code, 3 runs (274 atoms): 396 to 410 s each on 16 vCPUs (AMD EPYC)."]}